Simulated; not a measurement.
{"formula": "La2Rh4SnAs3", "space_group": "P-4m2", "property": "relaxed structure and formation energy", "method": {"name": "r²SCAN", "program": "dft", "known_error": "On compounds other than oxides and halides in our tests, it missed measured formation enthalpies by 0.06 eV per atom and volumes by 1.6% on average. Its competing phases and elements may have used any of our builds. Put on one zero, their energies agreed within 0.13 meV per atom in nine of ten, but about one magnetic run in fifty ended in another state."}, "notes": ["A learned potential took the relaxation's first steps, and DFT finished it. No distortion of lower symmetry was looked for, except any that an order of spins or orbitals brings, so the crystal may be unstable against one.", "The values with spin–orbit coupling rest on a further run, with no atom moved. All the others leave it out.", "The hull is built from a list of measured and predicted phases of these elements, in the same method. Most of those were relaxed by a learned potential and then loosely by DFT, which in a few left the potential's cell as it was.", "In our tests the cohesive energies of 22 transition metals missed by 0.4 eV per atom on average, and a compound carries its elements' errors in proportion.", "The states at the Fermi level are averaged over about 0.1 eV.", "A label such as Rh1 counts that element's sites, in the structure's order.", "Our list of phases has no other structure of this formula, so none was compared.", "r²SCAN puts grey tin, the reference for Sn, about 0.1 eV per atom too far below white tin, the metal (against the real difference in Mehl et al., arXiv:2010.07168). So a metal's formation energy can be about 0.1 eV too high for each Sn atom, as our fit to measured intermetallics also finds, with a wide scatter. That changes its energy above the hull only where elemental Sn is a competing phase.", "This is the lowest state found from seven collinear starts."], "structure": {"cell": {"a": 4.273, "c": 10.553}, "sites": [["La", "2g", 0, 0.5, 0.2422], ["Rh", "1a", 0, 0, 0], ["Rh", "1b", 0.5, 0.5, 0], ["Rh", "2g", 0, 0.5, 0.6399], ["Sn", "1c", 0.5, 0.5, 0.5], ["As", "1d", 0, 0, 0.5], ["As", "2g", 0, 0.5, 0.8695]], "relaxed_in": "r²SCAN", "before_relaxation": {"source": "a calculated one from the Alexandria database", "space_group": "P-4m2", "cell": {"a": 4.256, "c": 10.811}, "sites": [["La", "2g", 0, 0.5, 0.2422], ["Rh", "1a", 0, 0, 0], ["Rh", "1b", 0.5, 0.5, 0], ["Rh", "2g", 0, 0.5, 0.6451], ["Sn", "1c", 0.5, 0.5, 0.5], ["As", "1d", 0, 0, 0.5], ["As", "2g", 0, 0.5, 0.8702]]}}, "values": {"formation_energy_eV_per_atom": -0.969, "energy_above_hull_meV_per_atom": 72, "cohesive_energy_eV_per_atom": 5.12, "band_gap_eV": 0.0, "states_at_fermi_level_per_eV_per_atom": 0.73, "unenhanced_sommerfeld_coefficient_mJ_per_K2_per_mol_of_atoms": 1.72, "density_g_per_cm3": 8.9, "volume_Å3_per_atom": 19.27, "magnetic_order": "none", "formation_energy_with_spin_orbit_eV_per_atom": -0.968, "band_gap_with_spin_orbit_eV": 0.0, "states_at_fermi_level_with_spin_orbit_per_eV_per_atom": 0.72, "dimensions_of_bonding": 3, "is_polar": false, "nearest_neighbours_Å": {"Rh–As": 2.42, "Rh–Sn": 2.6, "La–As": 3.24}, "neighbours": {"La": "6 As (4 at 3.24 and 2 at 3.46 Å), 8 Rh (4 at 3.27 and 4 at 3.33 Å) and 2 Sn at 3.46 Å [LaAs₆ trigonal prism; 1 more As at 3.93 Å]", "Rh1 and Rh2": "4 As at 2.54 Å, 4 Rh at 3.02 Å and 4 La at 3.33 Å [RhAs₄ tetrahedron, angles 107 to 114°]", "Rh3": "3 As (1 at 2.42 and 2 at 2.60 Å), 2 Sn at 2.60 Å and 4 La at 3.27 Å", "Sn": "4 Rh at 2.60 Å, 4 As at 3.02 Å and 4 La at 3.46 Å", "As1": "4 Rh at 2.60 Å, 4 Sn at 3.02 Å and 4 La at 3.46 Å", "As2": "5 Rh (1 at 2.42 and 4 at 2.54 Å) and 4 La at 3.24 Å"}, "lowest_mixture_of_other_formulas": [{"formula": "LaRh3As2", "space_group": "C2/m", "share_of_atoms": 0.6, "formation_energy_eV_per_atom": -0.96, "structure_is_from": "Alexandria"}, {"formula": "LaAs", "space_group": "Fm-3m", "share_of_atoms": 0.2, "formation_energy_eV_per_atom": -1.838, "structure_is_from": "the Materials Project"}, {"formula": "RhSn", "space_group": "Pnma", "share_of_atoms": 0.2, "formation_energy_eV_per_atom": -0.488, "structure_is_by_analogy": true}], "energy_above_that_mixture_meV_per_atom": 72}, "notes_on_the_results": {"notes": ["Through its 6 As, La shares faces with 2 La, edges with 2 La, 9 Rh and 2 Sn, and corners with 8 La (La–As–La 128 to 137°), 10 Rh and 4 Sn. Through their 4 As, Rh1 and Rh2 each share edges with 4 La and 4 Rh, and corners with 8 La and 8 Rh (Rh–As–Rh 114 to 123°). Through its 3 As, Rh3 shares edges with 5 La and 2 Sn, and corners with 2 La, 10 Rh (Rh–As–Rh 109 to 123°) and 4 Sn. Through its 4 As, Sn shares edges with 4 La, 4 Rh and 4 Sn, and corners with 8 La, 8 Rh and 4 Sn (Sn–As–Sn 180°).", "The formation energy is relative to double hcp La, fcc Rh, grey Sn and black As (not its usual form).", "The RhSn in the mixture lies 27 meV per atom below a measured form, which is in space group P2_13 (COD 1538742)."]}, "run_times": {"relaxation_and_ground_state": ["The learned potential PET-MAD, first guess at the structure, which DFT may not use (10 atoms): 9 s on 4 vCPUs (AMD EPYC).", "r²SCAN single point, 11 runs (10 atoms): from 13 s (192 k-points, light settings) to 2.1 min (432 k-points, spin-polarised) on 4 vCPUs (AMD EPYC), summing to 6.9 min.", "r²SCAN single point, 3 runs (20 atoms, spin-polarised, light settings): from 38 s (128 k-points) to 42 s (98 k-points) on 16 vCPUs (AMD EPYC), summing to 2.0 min.", "r²SCAN relaxation, 2 runs (10 atoms, 196 k-points, spin-polarised, 6 steps): 27 to 29 s each on 16 vCPUs (AMD EPYC).", "r²SCAN single point with band energies (10 atoms, 256 k-points, bands at 115 k-points): 15 s on 16 vCPUs (AMD EPYC).", "r²SCAN single point with density of states (10 atoms, 147 k-points, 1,176-point k-mesh for the density of states): 14 s on 16 vCPUs (AMD EPYC).", "r²SCAN+SOC single point with density of states (10 atoms, 147 k-points, 1,176-point k-mesh for the density of states): 33 s on 16 vCPUs (AMD EPYC).", "Together these used 92 vCPU-minutes."]}}